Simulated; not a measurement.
{"formula": "HoP5", "space_group": "P2_1/m", "property": "Seebeck coefficient against doping and temperature", "of": {"carriers": "holes"}, "method": {"name": "Boltzmann equation at a constant relaxation time, on r²SCAN's bands with spin–orbit coupling", "program": "VASP 6.6.1 and BoltzTraP2 26.3.1", "known_error": "In our tests on 18 doped crystals with gaps under 1 eV in r²SCAN, it missed 76 measured coefficients by 24 μV/K in the median, and nine in ten by under 100."}, "notes": ["The bands are VASP's, with its own PAW files, since our DFT code can't give spin–orbit coupling with the PAW files that we made to hold 4f in the core. So their gap without the coupling can differ from the ground state's.", "BoltzTraP2 interpolated the bands from 303 k-points that symmetry leaves distinct, and misses further points near the edges by about 2 meV.", "The undoped values hang on the gap, and the coefficient above all on the assumption that electrons and holes have the same relaxation time. At 300 K they hold only for a perfect crystal, since a real one's defects can outnumber so few carriers.", "Each mass is that of one parabolic band with as many holes and the same conductivity or Seebeck coefficient. Those are of the holes alone, and count the undoped crystal's own among them.", "The values without an axis are for grains of all orientations side by side. In so low a symmetry the axes are the conductivity's principal ones, which are found anew at each doping and temperature.", "While one sign of carrier conducts, the coefficient depends on how the relaxation time changes with energy, and not on its length. The second set of values has scattering in proportion to the density of states, which in doped crystals missed measurements by more, nearly always falling short, and sometimes had the wrong sign.", "Doping only moves the Fermi level in the static crystal's bands, which is crude at 10²¹ per cm³. Phonon drag and polarons are left out, and whether the crystal can be so doped or so heated isn't calculated.", "The remaining notes are on the crystal's structure and ground state.", "Ho is calculated as trivalent, with its 4f electrons held in the core, so their moment and levels are left out. Its PAW file is pslibrary's, regenerated with an added f projector that was set by agreement with VASP."], "caution": "Some of these results are doubtful; see the notes after them.", "values": {"net_doping_per_cm3": [1e+18, 1e+19, 1e+20, 1e+21], "seebeck_coefficient_microvolt_per_K": {"300 K": [450, 260, 104, 52], "600 K": [-33, 292, 198, 92], "900 K": [-100, 0, 240, 123]}, "seebeck_coefficient_with_scattering_by_density_of_states_microvolt_per_K": {"300 K": [387, 201, 48, 14], "600 K": [-148, 175, 106, 21], "900 K": [-189, -140, 110, 37]}, "seebeck_coefficient_by_axis_microvolt_per_K": {"best conducting": {"300 K": [452, 262, 106, 53], "600 K": [-26, 301, 202, 95], "900 K": [-98, 8, 246, 124]}, "second": {"300 K": [452, 261, 107, 49], "600 K": [-214, 336, 204, 86], "900 K": [-211, 121, 254, 115]}, "third": {"300 K": [436, 252, 89, 54], "600 K": [136, 174, 169, 103], "900 K": [14, -162, 184, 144]}}, "conductivity_over_relaxation_time_1e18_per_ohm_m_s": {"300 K": [0.038, 0.38, 3.3, 20], "600 K": [0.2, 0.35, 2.8, 19], "900 K": [1.0, 0.94, 2.5, 18]}, "conductivity_over_relaxation_time_by_axis_1e18_per_ohm_m_s": {"best conducting": {"300 K": [0.054, 0.53, 4.7, 30], "600 K": [0.27, 0.5, 4.1, 29], "900 K": [1.4, 1.3, 3.6, 27]}, "second": {"300 K": [0.042, 0.42, 3.7, 25], "600 K": [0.16, 0.38, 3.2, 23], "900 K": [0.82, 0.81, 2.8, 21]}, "third": {"300 K": [0.019, 0.19, 1.5, 5.0], "600 K": [0.16, 0.18, 1.1, 5.7], "900 K": [0.77, 0.68, 0.98, 5.9]}}, "undoped_seebeck_coefficient_microvolt_per_K": {"300 K": -130, "600 K": -110, "900 K": -110}, "undoped_seebeck_coefficient_with_scattering_by_density_of_states_microvolt_per_K": {"300 K": -190, "600 K": -200, "900 K": -192}, "undoped_seebeck_coefficient_by_axis_microvolt_per_K": {"best conducting": {"300 K": -133, "600 K": -109, "900 K": -109}, "second": {"300 K": -361, "600 K": -254, "900 K": -215}, "third": {"300 K": 168, "600 K": 56, "900 K": 2}}, "undoped_conductivity_over_relaxation_time_1e18_per_ohm_m_s": {"300 K": 0.0039, "600 K": 0.21, "900 K": 1.0}, "undoped_conductivity_over_relaxation_time_by_axis_1e18_per_ohm_m_s": {"best conducting": {"300 K": 0.0053, "600 K": 0.28, "900 K": 1.4}, "second": {"300 K": 0.0036, "600 K": 0.18, "900 K": 0.84}, "third": {"300 K": 0.0028, "600 K": 0.15, "900 K": 0.78}}, "undoped_carriers_of_each_sign_per_cm3": {"300 K": 4e+16, "600 K": 2.3e+18, "900 K": 1.3e+19}, "fermi_level_below_the_valence_band_top_eV": {"300 K": [-0.07, -0.01, 0.09, 0.28], "600 K": [-0.15, -0.08, 0.05, 0.26], "900 K": [-0.18, -0.15, -0.01, 0.23]}, "conductivity_mass_in_electron_masses": {"300 K": [0.74, 0.75, 0.85, 1.4], "600 K": [0.91, 0.92, 1.0, 1.5], "900 K": [1.1, 1.1, 1.2, 1.6]}, "seebeck_mass_in_electron_masses": {"300 K": [0.73, 0.74, 0.81, 1.7], "600 K": [0.91, 0.92, 1.0, 1.6], "900 K": [1.2, 1.2, 1.2, 1.5]}, "highest_power_factor_over_relaxation_time_1e10_W_per_m_K2_s": {"300 K": 5.3, "600 K": 16, "900 K": 27}, "doping_at_that_power_factor_per_cm3": {"300 K": 1e+21, "600 K": 8e+20, "900 K": 8e+20}, "seebeck_coefficient_at_that_power_factor_microvolt_per_K": {"300 K": 52, "600 K": 100, "900 K": 135}, "with_a_coefficient_of_at_least_100_microvolt_per_K": {"highest_power_factor_over_relaxation_time_1e10_W_per_m_K2_s": {"300 K": 3.6}, "doping_at_that_power_factor_per_cm3": {"300 K": 7e+19}, "seebeck_coefficient_at_that_power_factor_microvolt_per_K": {"300 K": 126}}, "gap_of_these_bands_eV": 0.31}, "structure": {"cell": {"a": 4.945, "b": 9.382, "c": 5.342, "beta": 102.37}, "sites": [["Ho", "2e", 0.0028, 0.25, 0.3474], ["P", "2e", 0.278, 0.25, 0.893], ["P", "4f", 0.2866, 0.5289, 0.4037], ["P", "4f", 0.3842, 0.5924, 0.0445]], "relaxed_in": "r²SCAN", "starting_structure": "a calculated one from the Materials Project"}, "ground_state": {"method": "r²SCAN", "program": "our DFT code", "energy_above_hull_meV_per_atom": 0, "magnetic_order_without_4f_moments": "none"}, "notes_on_the_results": {"notes": ["The undoped crystal's own electrons and holes change the coefficient by 10 μV/K or more up to 10¹⁹ per cm³ at 600 K and up to 10²⁰ at 900 K, and the second set's often at heavier doping and lower temperature too. Those values, of which some even have their sign reversed, hang on the gap, and on giving electrons and holes the same relaxation time. r²SCAN usually makes a gap too narrow. In our DFT code and without spin–orbit coupling, HSE06 gives these bands a gap of 0.67 eV.", "The bands have a gap of 0.31 eV, against a gap of 0.32 eV without spin–orbit coupling. The 4f electrons of Ho are held in the core. That leaves out their moments, which would scatter the carriers, and their levels, which may lie in the gap and trap them.", "Within 0.3 eV of their top, the valence bands have maxima at the zone-boundary point k = (0.5, 0, 0) (one valley) and at the zone-boundary point k = (0.5, 0, 0) (one valley, 0.29 eV lower). Here k is in the reciprocal axes of the conventional cell. Valleys with a barrier of under 15 meV between them count as one.", "The highest power factor is sought among the dopings of 10¹⁷ to 10²¹ per cm³ that give the coefficient the carriers' own sign, and leave the Fermi level within 0.5 eV of the gap. At 300 K it is still rising at one of those limits. At 300 K its coefficient is under 100 μV/K in size, so the carriers' own conduction of heat would leave a poor thermoelectric.", "The remaining notes are on the crystal's structure and ground state.", "In r²SCAN, a gap as narrow as this crystal's is often half the real one, or less."]}, "run_times": {"this_property": ["VASP, r²SCAN single point, 2 runs (12 atoms): 32 s (24 k-points, light settings) and 2.3 min (84 k-points) on 4 vCPUs (Intel Xeon).", "VASP, r²SCAN single point with band energies (12 atoms, 84 k-points, bands at 216 k-points): 3.2 min on 16 vCPUs (AMD EPYC).", "VASP, r²SCAN+SOC single point with band energies, 3 runs (12 atoms, 90 k-points): from 13 min (bands at 58 k-points) to 33 min (bands at 166 k-points) on 16 vCPUs (AMD EPYC), summing to 72 min.", "BoltzTraP2, band interpolation and Boltzmann transport (12 atoms, 7 bands, 303 irreducible k-points): 4 s on 4 vCPUs (Intel Xeon).", "BoltzTraP2, band interpolation and search for valleys (12 atoms, 7 bands, 303 irreducible k-points): 2 s on 4 vCPUs (Intel Xeon).", "Together these used 20 vCPU-hours."]}}